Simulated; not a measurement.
{"formula": "GaAlAs2", "space_group": "R3m", "property": "point defect", "of": {"defect": "Ga on Al's site"}, "method": {"name": "DD-RSH-CAM supercell at one k-point, with the atoms held where r²SCAN left them after a search in PBEsol, and corrected for its size", "program": "VASP 6.6.1, with our DFT code for the band gap and the permittivities, and pydefect 0.10.1 for the correction", "known_error": "This sort of defect wasn't checked systematically, but donors' levels deeper than 0.1 eV were 0.4 eV from measured ones on average, and anion vacancies' 0.2 eV."}, "notes": ["Charges from +2 to −2 were calculated, in a supercell of 48 atoms whose images lie 10.6 Å apart. There, at one mean-value k-point, away from Γ, VASP relaxed 13 defect structures with PBEsol, and then, with r²SCAN, the best at each charge that the defect held. A relaxation stops, often at its first step in the second functional, once it is predicted to gain under 4 meV more in the first or 8 meV in the second, and that gain is counted. One that runs out of steps may have up to 50 meV left. The size correction (after Kumagai and Oba) uses a static permittivity of 11.7 to 11.8 by axis.", "An electron that might trap itself beside it wasn't sought. Only the nearest neighbours are listed, so longer bonds may be left out.", "The remaining notes are on the crystal's structure and ground state.", "The gap in r²SCAN is typically 20 to 30% too narrow, by our tests."], "values": {"host_band_gap_eV": 1.92, "stable_charges": [0], "transition_levels": []}, "structure": {"cell": {"a": 4.012, "c": 19.652}, "sites": [["Ga", "3a", 0, 0, 0], ["Al", "3a", 0, 0, 0.4995], ["As", "3a", 0, 0, 0.125], ["As", "3a", 0, 0, 0.6247]], "relaxed_in": "r²SCAN", "starting_structure": "a calculated one from the Materials Project"}, "ground_state": {"method": "r²SCAN", "program": "our DFT code", "energy_above_hull_meV_per_atom": 3, "magnetic_order": "none"}, "notes_on_the_results": {"notes": ["VASP then ran DD-RSH-CAM on one of the defect's structures and on the perfect cell, with the atoms held. Those are the states that were stable in r²SCAN or might become so, and the hybrid hasn't tested any other charge. The valence-band top is the perfect cell's highest level, moved by r²SCAN's step from its k-point to the true top, and the gap of 1.9 eV is DD-RSH-CAM's by our DFT code. DD-RSH-CAM's share of exact exchange falls from 100% at short range to 10% at long range, which is the inverse of the crystal's electronic permittivity, and is half way between at 0.4 Å.", "The defect is neutral at every Fermi level, with no level found in the gap. No positive state was found to be stable in the gap. No negative state was found to be stable in the gap.", "Counting from the valence-band top, the study from r²SCAN's energies, in HSE06's gap of 1.7 eV, has no level in the gap.", "At a charge of 0, it has 4 As at 2.46 Å, where Al had 4 As at 2.45 Å."]}, "run_times": {"this_property": ["Our DFT code, r²SCAN DFPT permittivity and Born charges with their ground state (4 atoms, 256 k-points, 864-point k-mesh for the density and further k-points of its own for the field's response): 1.7 min on 4 vCPUs (Intel Xeon Platinum 8259CL).", "Our DFT code, RPA@r²SCAN dielectric matrix at one q-point with its ground state (4 atoms, 4 k-points, 820 empty bands, 150 eV screening cutoff): 8 s on 4 vCPUs (AMD EPYC).", "Our DFT code, DD-RSH-CAM single point (4 atoms, 196 k-points): 24 s on 16 vCPUs (AMD EPYC).", "Our DFT code, DD-RSH-CAM's screened stand-in single point with band energies (4 atoms, 196 k-points, bands at 1 k-point): 35 s on 16 vCPUs (AMD EPYC).", "Our DFT code, r²SCAN single point (4 atoms, 108 k-points): 4 s on 4 vCPUs (AMD EPYC).", "Our DFT code, HSE06 single point with band energies (4 atoms, 196 k-points, bands at 1 k-point): 27 s on 16 vCPUs (AMD EPYC).", "Our DFT code, r²SCAN single point with band energies (4 atoms, 196 k-points, bands at 4 k-points): 8 s on 4 vCPUs (AMD EPYC).", "Our DFT code, r²SCAN DFPT Γ-point phonons, permittivity and Born charges with their ground state (4 atoms, 256 k-points, 864-point k-mesh for the density and further k-points of its own for the field's response): 47 s on 4 vCPUs (AMD EPYC 9R45).", "pydefect, finite-size charge corrections, 12 runs: 2 to 3 s each on 4 vCPUs (AMD EPYC), summing to 26 s.", "Its runs, timed or not, include those on the perfect crystal, and the semilocal search for the defect's structures."]}}